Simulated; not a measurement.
{"formula": "BaCdS2", "space_group": "Pnma", "property": "orbital make-up of the electronic states", "method": {"name": "r²SCAN+rVV10, with Löwdin's projections of the states", "program": "our DFT code", "known_error": "In our tests on 61 crystals, our DFT code and VASP agreed within 0.05 eV on a centre and 1 point on a share nine times in ten, but another choice of orbitals often changes a share by 10 to 60% of itself, and typically moves a centre by 0.1 eV, or by 0.3 for an early metal's d and 0.7 for a metal's p."}, "notes": ["Our DFT code projects the states on free atoms' orbitals, made orthogonal by Löwdin's method, and our own script averages over energy, so counts and shares are approximate.", "A shell's centre is the mean energy of the middle 80% of its filled states, over all its element's atoms, and its marks are the means around their 10% and 90% points. Its count includes its share of the bonds, so a formally empty shell has one too.", "In our tests against measurement (in arXiv:1505.05245 and arXiv:2007.11150), r²SCAN put the d states of Zn and Cd 1.6 to 3.2 eV too high.", "Energies are from the valence-band top, and states are counted down to −17 eV. A shell may have gaps between its marks, so its centre is a mean and needn't be a level. Weight in a distant band can pull a mark far out, and the centre too.", "The shares of the highest filled and the lowest empty state are means over any states that are degenerate with them. Those within 0.3 eV can differ, since a flatter band nearby can outweigh that state.", "The empty d shell of Ba is projected on for the shares, and not for the counts.", "The d shell of Ba is wide enough to take in part of the neighbours' states, so its weight in the filled states can be too high.", "These states are calculated without spin–orbit coupling, which would split Ba 5p.", "The remaining notes are on the crystal's structure and ground state.", "The gap in r²SCAN+rVV10 is typically 20 to 30% too narrow, by our tests."], "caution": "Some of these results are doubtful; see the notes after them.", "values": {"filled_shells": {"Ba 5p": {"electrons_per_atom": 6.0, "centre_eV": -11.94, "lower_mark_eV": -12.8, "upper_mark_eV": -10.9}, "Cd 4d": {"electrons_per_atom": 10.0, "centre_eV": -7.76, "lower_mark_eV": -8.0, "upper_mark_eV": -7.5}, "S 3p": {"electrons_per_atom": 5.3, "centre_eV": -1.63, "lower_mark_eV": -3.9, "upper_mark_eV": -0.6}}, "shares_within_0.3_eV_of_the_valence_band_top_percent": {"S 3p": 90, "Ba 5d": 4, "Cd 4d": 2, "the rest": 4}, "shares_within_0.3_eV_of_the_conduction_band_bottom_percent": {"S 3p": 19, "Ba 5d": 11, "the rest": 70}, "shares_of_the_highest_filled_state_percent": {"S 3p": 92, "Ba 5d": 2, "Cd 4d": 2, "the rest": 4}, "shares_of_the_lowest_empty_state_percent": {"S 3p": 15, "Ba 5d": 7, "the rest": 78}}, "structure": {"cell": {"a": 7.245, "b": 4.188, "c": 13.873}, "sites": [["Ba", "4c", 0.1296, 0.25, 0.142], ["Cd", "4c", 0.3866, 0.25, 0.8915], ["S", "4c", 0.1113, 0.25, 0.7452], ["S", "4c", 0.233, 0.25, 0.4762]], "relaxed_in": "r²SCAN+rVV10", "starting_structure": "a calculated one from the Materials Project"}, "ground_state": {"method": "r²SCAN+rVV10", "program": "our DFT code", "energy_above_hull_meV_per_atom": 12, "magnetic_order": "none"}, "notes_on_the_results": {"notes": ["The highest energy at which Ba 5p holds most of the states is −11.42 eV, with no empty range between that and the next filled states.", "The rest of the states lies in shells that aren't named, such as most elements' outer s, or in no orbital, as between the atoms. At the conduction-band bottom it is so large that the named shells are a poor description. Most metals' empty p shells aren't projected on, so their neighbours' counts and shares take in part of that weight.", "The remaining notes are on the crystal's structure and ground state.", "The crystal's relaxation moved far from the starting structure.", "Learned potentials relaxed some other structures of this formula and put them higher, and DFT didn't calculate them, so one may still be lower."]}, "run_times": {"this_property": ["Our DFT code, r²SCAN+rVV10 single point with density of states, 2 runs (16 atoms, 72 k-points, 416-point k-mesh for the density of states): 41 to 42 s each on 16 vCPUs (AMD EPYC).", "Of these, the runs added for the analysis of the shells (methods run: r²SCAN+rVV10) used 11 vCPU-minutes.", "Of these, the runs added for the analysis of the band edges (methods run: r²SCAN+rVV10) used 11 vCPU-minutes.", "A calculation may also rest on runs that weren't added for it."]}}